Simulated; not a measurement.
{"formula": "AcBiO4", "space_group": "I4_1/a", "property": "relaxed structure and formation energy", "method": {"name": "r²SCAN", "program": "dft", "known_error": "On oxides and halides in our tests, it missed measured formation enthalpies by 0.07 eV per atom and volumes by 1% on average."}, "notes": ["A learned potential took the relaxation's first steps, and DFT finished it. No distortion of lower symmetry was looked for, except any that an order of spins or orbitals brings, so the crystal may be unstable against one.", "The values with spin–orbit coupling rest on a further run, with no atom moved. All the others leave it out. In our tests on four compounds of Pb, formation energies lay 0.12 eV per atom below measured enthalpies on average without the coupling, and 0.03 below with it.", "The hull is built from a list of measured and predicted phases of these elements, in the same method. Most of those were relaxed by a learned potential and then loosely by DFT, which in a few left the potential's cell as it was.", "Without spin–orbit coupling, which lowers free atoms of Tl, Pb, Bi and Po, the cohesive energy is too high.", "The formation energy is relative to rhombohedral Bi, fcc Ac and O₂ molecules.", "Actinium has no stable isotope, so this crystal is radioactive.", "The gap in r²SCAN is typically 20 to 30% too narrow, by our tests."], "caution": "Some of these results are doubtful; see the notes after them.", "structure": {"origin_choice": 2, "cell": {"a": 5.661, "c": 12.091}, "sites": [["Bi", "4a", 0, 0.25, 0.125], ["Ac", "4b", 0, 0.25, 0.625], ["O", "16f", 0.1735, 0.0038, 0.2138]], "relaxed_in": "r²SCAN", "before_relaxation": {"source": "a calculated one from the Open Quantum Materials Database", "space_group": "I4_1/a", "origin_choice": 2, "cell": {"a": 5.653, "c": 12.043}, "sites": [["Bi", "4a", 0, 0.25, 0.125], ["Ac", "4b", 0, 0.25, 0.625], ["O", "16f", 0.1776, 0.0025, 0.2147]]}}, "values": {"formation_energy_eV_per_atom": -2.139, "energy_above_hull_meV_per_atom": 28, "cohesive_energy_eV_per_atom": 5.0, "band_gap_eV": 1.61, "gap_is_direct": false, "least_direct_gap_eV": 1.65, "density_g_per_cm3": 8.57, "volume_Å3_per_atom": 16.14, "magnetic_order": "none", "formation_energy_with_spin_orbit_eV_per_atom": -2.068, "band_gap_with_spin_orbit_eV": 1.62, "least_direct_gap_with_spin_orbit_eV": 1.63, "dimensions_of_bonding": 3, "is_polar": false, "nearest_neighbours_Å": {"Bi–O": 2.01, "Ac–O": 2.58}, "neighbours": {"Bi": "4 O at 2.01 Å [BiO₄ tetrahedron, angles 106 to 116°]", "Ac": "8 O (4 at 2.58 and 4 at 2.61 Å) [AcO₈ triangular dodecahedron]", "O": "1 Bi at 2.01 Å and 2 Ac at 2.58 and 2.61 Å"}, "lowest_mixture_of_other_formulas": [{"formula": "Ac2Bi2O7", "space_group": "Ima2", "share_of_atoms": 0.917, "formation_energy_eV_per_atom": -2.326, "structure_is_by_analogy": true}, {"formula": "O2", "space_group": "C2/m", "share_of_atoms": 0.083, "formation_energy_eV_per_atom": -0.028, "structure_is_from": "the Materials Project"}], "energy_above_that_mixture_meV_per_atom": -5}, "notes_on_the_results": {"notes": ["Through its 4 O, Bi shares corners with 8 Ac. Through its 8 O, Ac shares edges with 4 Ac, and corners with 8 Bi.", "The crystal lies 28 meV per atom above another structure of this formula, one built by analogy with a form of PrBiO₄, in space group P2_1/c. That structure has a formation energy of −2.167 eV per atom and 15.8 Å³ per atom, and is listed with 24 atoms in its primitive cell. On its own mesh of k-points, that structure's gap is 1.1 eV in r²SCAN.", "No moments survive from a start with parallel spins.", "The band gap is indirect, from a point near k = (0.58, 0.08, 0) to Γ. The least direct gap lies at Γ. Here k is in the reciprocal axes of the conventional cell."]}, "run_times": {"relaxation_and_ground_state": ["The learned potential PET-MAD, first guess at the structure, which DFT may not use (12 atoms): 12 s on 4 vCPUs (Intel Xeon).", "r²SCAN single point, 3 runs (12 atoms): from 8 s (32 k-points) to 46 s (4×4×4 k-mesh, spin-polarised) on 4 vCPUs (Intel Xeon), summing to 76 s.", "r²SCAN relaxation (12 atoms, 4×4×4 k-mesh, 6 steps): 56 s on 4 vCPUs (Intel Xeon).", "r²SCAN single point with band energies, 2 runs (12 atoms, 4×4×4 k-mesh): 13 s (bands at 13 k-points) and 22 s (bands at 45 k-points) on 4 vCPUs (Intel Xeon).", "r²SCAN+SOC single point with band energies (12 atoms, 32 k-points, bands at 11 k-points): 26 s on 16 vCPUs (Intel Xeon).", "Together these used 19 vCPU-minutes."]}}